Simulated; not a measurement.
{"formula": "Li2SrPuO6", "space_group": "R-3", "property": "effective masses", "method": {"name": "r²SCAN without spin–orbit coupling or phonons, as the bare bands' conductivity masses, averaged over each edge's carriers at 300 K", "program": "The DFT code and BoltzTraP2 26.3.1"}, "notes": ["A carrier's mass is the harmonic mean over directions.", "The distance to the next band is the least at one k-point, among the states within 0.1 eV of the edge.", "Values are capped at 50 mₑ. A heavier mass is only rough, and the interpolation's noise can make it far too light.", "In reality an actinide's 5f bands are much changed by spin–orbit coupling and by correlation, which are left out, so the figures for any edge that is made of them are only a rough guide.", "Coordinates of k are in the reciprocal axes of the conventional cell.", "The remaining notes are on the crystal's structure and ground state.", "The ground state's two gaps alone don't show whether spin–orbit coupling has inverted the bands.", "Where empty 5f levels set the gap, that in r²SCAN can be far narrower than a hybrid functional's, and we haven't tested it against measurement.", "With spin–orbit coupling a gap in r²SCAN is usually too narrow, unless the bands are inverted, so it needn't be nearer the real one than the gap without."], "caution": "Some of these results are doubtful; see the notes after them.", "values": {"electron_mass_mₑ": "over 50", "electron_masses_by_direction_mₑ": {"in the ab plane": "over 50", "along c": "over 50"}, "electron_density_of_states_mass_mₑ": "over 50", "conduction_bottom_at": "zone-boundary point k = (0, 0, 1.5)", "distance_to_the_next_conduction_band_eV": 0.97, "hole_mass_mₑ": 5.2, "hole_masses_by_direction_mₑ": {"in the ab plane": 4.5, "along c": 7.5}, "hole_density_of_states_mass_mₑ": 15, "effective_density_of_valence_states_at_300_K_per_cm3": 1.4e+21, "valence_top_at": "zone-boundary point k = (0, 0.5, 1)", "distance_to_the_next_valence_band_eV": 0.02}, "structure": {"cell": {"a": 5.284, "c": 16.975}, "sites": [["Li", "6c", 0, 0, 0.1872], ["Sr", "3a", 0, 0, 0], ["Pu", "3b", 0, 0, 0.5], ["O", "18f", 0.0079, 0.313, 0.5633]], "relaxed_in": "r²SCAN", "starting_structure": "a calculated one from the Alexandria database"}, "ground_state": {"method": "r²SCAN", "program": "dft", "energy_above_hull_meV_per_atom": 144, "magnetic_order": "none"}, "notes_on_the_results": {"notes": ["The conduction band comes within 0.02 eV of its bottom at the zone-boundary point k = (0, 0.5, 1) too.", "Electrons, whose edge lies at the zone-boundary point k = (0, 0, 1.5): 620 mₑ in the ab plane and 3400 along c, with a harmonic mean of 860. Their band comes within 0.02 eV of that edge at the zone-boundary point k = (0, 0.5, 1), where the gap counts as direct. Their density-of-states mass, with all bands and valleys, is 58 mₑ. At the edge's own wavevector, the next band lies 0.97 eV higher. Among the states within 0.1 eV of the edge, that vertical distance is no smaller.", "HSE06 puts the valence top near k = (0.2, 0.2, 0), so the holes' masses may differ from these.", "The gap of these bands, 0.61 eV, is well under HSE06's with spin–orbit coupling, 2.07, so their edges may be other states than the real ones, or have other shapes."], "on_the_method": {"known_error": "We have no test on bands as narrow as its electrons' and holes', whose masses depend strongly on the functional, and whose real carriers often hop as small polarons."}}, "run_times": {"this_property": ["r²SCAN single point with band energies, 3 runs (10 atoms, 196 k-points): from 15 s (bands at 1 k-point) to 30 s (bands at 99 k-points) on 4 vCPUs (Intel Xeon), summing to 61 s.", "r²SCAN single point with band energies, 3 runs (10 atoms, 196 k-points): from 5 s (bands at 320 k-points) to 13 s (bands at 301 k-points) on 16 vCPUs, summing to 29 s.", "BoltzTraP2, band interpolation and Boltzmann transport (10 atoms, 5 bands, 434 irreducible k-points): 16 s on 4 vCPUs (Intel Xeon).", "Together these used 13 vCPU-minutes."]}}